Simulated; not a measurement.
{"material": "amorphous Hf₅₁Ti₃₉Zr₁₀ oxide", "nominal_atomic_percent": {"Hf": 17.0, "O": 66.67, "Ti": 13.0, "Zr": 3.33}, "how_its_cells_were_made": "The learned potential PET-MAD-S 1.6 cooled 6 melts of about 100 atoms (starting temperature 4000 to 4300 K) at 88 to 280 K/ps, with its pressure corrected to DFT's, to 45% of their starting temperature, and then to 300 K in a few ps. VASP, in r²SCAN+rVV10 without spin, then relaxed each glass's atoms and volume at 0 K. Springs kept the hot anions from pairing. So fast a quench leaves more disorder than a real glass has, and the composition may really crystallise or unmix.", "cell": "Number 5 of 6. One cell's values scatter about the glass's.", "atoms_in_the_cell": {"Hf": 17, "O": 68, "Ti": 13, "Zr": 4}, "structure": {"method": "A learned potential's quench, last relaxed in r²SCAN+rVV10 by our DFT code.", "cubic_cell_side_angstrom": 10.7, "positions_angstrom": {"Hf": [[8.47, 6.73, 8.35], [6.74, 6.53, 5.72], [4.92, 3.02, 5.41], [3.97, 9.04, 5.63], [9.1, 8.97, 0.46], [8.95, 9.29, 6.17], [1.14, 8.24, 7.11], [2.43, 4.72, 2.51], [5.45, 0.95, 3.07], [3.1, 5.88, 5.46], [0.78, 3.01, 0.26], [3.61, 3.65, 8.58], [5.43, 5.14, 3.04], [3.89, 8.22, 2.2], [5.61, 3.19, 0.73], [8.32, 1.88, 6.16], [1.2, 7.42, 0.52]], "O": [[3.14, 8.34, 7.62], [3.32, 5.71, 8.91], [5.06, 6.76, 1.28], [9.33, 10.25, 9.51], [3.58, 6.48, 3.34], [9.08, 5.7, 3.26], [3.13, 8.16, 0.21], [5.71, 2.91, 2.91], [9.97, 4.07, 0.9], [5.33, 8.05, 9.24], [6.35, 6.81, 3.67], [4.9, 2.23, 7.41], [3.77, 2.56, 10.41], [5.01, 9.2, 3.82], [0.94, 4.86, 4.1], [5.4, 4.11, 9.5], [4.11, 4.38, 1.55], [7.67, 7.6, 1.41], [5.25, 9.94, 7.07], [3.46, 0.13, 2.05], [0.41, 9.37, 0.33], [1.24, 1.9, 4.82], [9.93, 7.06, 0.47], [0.53, 0.13, 2.98], [9.09, 0.3, 4.85], [7.42, 2.78, 10.41], [10.14, 1.8, 10.07], [10.42, 7.5, 4.89], [6.08, 4.69, 5.03], [7.78, 8.33, 4.91], [1.42, 6.02, 6.78], [6.82, 4.73, 1.6], [7.84, 10.63, 7.1], [1.34, 7.32, 9.15], [2.48, 1.88, 7.93], [1.58, 3.85, 9.28], [3.69, 4.33, 6.66], [3.88, 1.53, 4.3], [5.43, 1.21, 1.03], [9.35, 9.12, 2.69], [6.84, 5.59, 7.68], [1.58, 5.49, 0.89], [1.12, 10.11, 8.28], [7.34, 8.09, 7.21], [7.91, 5.51, 9.95], [6.51, 1.8, 5.16], [10.06, 1.49, 7.19], [9.6, 2.16, 2.84], [3.94, 10.61, 9.45], [1.59, 2.87, 2.26], [6.81, 0.2, 9.46], [7.71, 2.94, 7.69], [8.7, 5.99, 6.13], [7.2, 0.0, 3.16], [4.7, 7.05, 5.91], [1.77, 8.02, 2.39], [9.56, 3.45, 5.18], [1.71, 1.07, 0.12], [10.08, 5.46, 8.54], [9.88, 8.11, 7.61], [0.38, 9.75, 5.86], [8.51, 0.26, 1.06], [5.62, 9.17, 1.3], [3.67, 4.26, 4.19], [7.76, 8.25, 9.71], [2.99, 10.65, 6.42], [2.54, 9.93, 4.15], [2.26, 7.86, 5.3]], "Ti": [[3.58, 7.5, 9.15], [4.03, 0.65, 7.76], [2.27, 0.82, 3.38], [0.4, 0.07, 9.8], [6.14, 7.8, 0.25], [1.11, 5.52, 8.54], [7.1, 4.16, 8.87], [0.09, 3.04, 3.94], [8.27, 1.13, 10.19], [6.67, 9.57, 8.25], [3.63, 0.83, 0.24], [9.91, 5.74, 4.8], [9.16, 0.41, 3.0]], "Zr": [[1.11, 0.96, 6.71], [0.72, 8.93, 3.85], [8.68, 5.47, 1.22], [7.11, 8.65, 3.1]]}}, "density": {"method": "The volume that VASP's r²SCAN+rVV10 gave after the learned potential's quench.", "known_error": "It was 4% from the measured density (root mean square) in 45 oxide glasses and dense films.", "g_per_cm3": 6.93}, "thermal_conductivity": {"method": "Calculated by the harmonic theory of Allen and Feldman, in r²SCAN+rVV10 without spin, by our plane-wave PAW DFT code. That relaxed the cell's atoms again at its volume, to 0.003 eV/Å, and found its force constants by perturbation theory, at 500 eV and Γ. They were interpolated to 4×4×4 wavevectors, with the long-ranged forces of the Born charges. A mode's diffusivity sums its couplings to the others by the heat flux, and we gave that sum's delta function a Gaussian's standard deviation of 1.1 meV, which is four spacings of the lower half of the modes. The modes have Bose–Einstein statistics, and the structure is frozen at every temperature. Anharmonicity, the long free paths of sound waves, any electrons' heat and a film's interfaces are left out.", "known_error": "It usually reads low, and it failed its check on films. For about 55 bulk oxide glasses at room temperature, it gave a median 0.8 of the measured value, and 0.65 to 1.1 for eight in ten. About a quarter of those were measured as diffusivities, which we multiplied by our own heat capacities. For 19 oxide and nitride films the median was 0.8 too, but that range was 0.5 to 1.6, and it predicted the changes between one laboratory's films no better than assuming none. In–Zn and In–Ga–Zn oxides read 0.45 to 0.75, and no oxide of Hf or Zr could be checked. Other temperatures are nearly unchecked, and the cold values can be much lower still, as Si₃N₄'s was at 100 K.", "at_300_k_w_per_m_k": 0.894, "along_x_y_and_z_at_300_k_w_per_m_k": [0.903, 0.895, 0.886], "by_temperature_w_per_m_k": {"100 K": 0.405, "150 K": 0.582, "200 K": 0.719, "250 K": 0.82, "300 K": 0.894, "400 K": 0.989, "500 K": 1.04, "600 K": 1.08}}, "dielectric_response": {"method": "Perturbation theory in r²SCAN+rVV10 by our DFT code, on a shifted 2×2×2 mesh, with the ions' part from the harmonic modes at Γ. One soft mode can dominate that part in a cell.", "known_error": "These weren't themselves checked against measurements. In 356 oxide cells both constants were a median 2% above those of a method in VASP, whose static constant erred by about 25% against measured oxides. That one was 1.6 to 1.8 times too high for five of nine films with much La or Zr, and only 0.4 to 0.6 of the four highest measured constants, those of Nb₂O₅, SrTa₂O₆, LaLuO₃ and a bismuth borate.", "electronic_dielectric_constant": 4.77, "static_dielectric_constant": 23.1, "mean_born_charges_e": {"Hf": 5.21, "O": -2.54, "Ti": 4.85, "Zr": 5.35}}, "notes_on_the_results": {"remarks": ["1 of the 6 melts showed Bragg peaks at first, and ended amorphous only when cooled again, faster."]}, "run_times": ["r²SCAN+rVV10 relaxation, perturbation theory with a field and Allen–Feldman sums in our DFT code (102 atoms): 750 s on 16 vCPUs (AMD EPYC)."]}